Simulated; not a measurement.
{"formula": "C14H14N4S2", "space_group": "P2_1/c", "property": "Bader charges", "method": {"name": "r²SCAN+rVV10, with Bader's analysis of the density", "program": "our DFT code", "known_error": "In our tests on over 100 crystals, our DFT code's and VASP's mean charges of an element differed by 0.01 e in the median, and by about 0.3 e at most, in perchlorates, where our DFT code's match a calculation with all the electrons."}, "notes": ["Sites are numbered by element in the order of the structure's list, and are given only where an element's atoms differ by 0.05 e or more.", "A Bader charge is not an oxidation state: in a salt it's usually smaller, and in an alloy it also counts how the atoms share the space.", "Our own script averages the atoms' charges, and gives any maximum of the density on a bond between two like atoms of a non-metal or metalloid to those atoms."], "caution": "The crystal's structure or ground state is in some doubt; see the notes after the results.", "structure": {"cell": {"a": 8.053, "b": 5.26, "c": 16.053, "beta": 94.64}, "sites": [["C", "4e", 0.0829, 0.0629, 0.4933], ["C", "4e", 0.1394, 0.7127, 0.2189], ["C", "4e", 0.27, 0.0997, 0.0464], ["C", "4e", 0.2677, 0.5389, 0.2353], ["C", "4e", 0.2728, 0.5966, 0.6148], ["C", "4e", 0.4049, 0.5534, 0.1881], ["C", "4e", 0.4075, 0.7621, 0.6266], ["H", "4e", 0.0409, 0.2083, 0.0902], ["H", "4e", 0.0307, 0.7925, 0.7546], ["H", "4e", 0.2734, 0.0036, 0.9856], ["H", "4e", 0.2596, 0.1024, 0.784], ["H", "4e", 0.3807, 0.2224, 0.0535], ["H", "4e", 0.5087, 0.0772, 0.6989], ["H", "4e", 0.5121, 0.7491, 0.5883], ["N", "4e", 0.1221, 0.2488, 0.5462], ["N", "4e", 0.1415, 0.6073, 0.6602], ["S", "4e", 0.1999, 0.5299, 0.9176]], "relaxed_in": "r²SCAN+rVV10", "starting_structure": "a measured one from the Crystallography Open Database"}, "values": {"mean_charges_e": {"C": 0.23, "H": 0.14, "N": -1.31, "S": 0.02}, "charges_of_unlike_sites_e": {"C1": 0.3, "C2": 0.55, "C3": 0.37, "C4": -0.04, "C5": 0.56, "C6": -0.05, "C7": -0.04, "H1": 0.49, "H2": 0.09, "H3": 0.08, "H4": 0.08, "H5": 0.07, "H6": 0.07, "H7": 0.08}, "mean_basin_volumes_Å3": {"C": 9.6, "H": 6.0, "N": 14.2, "S": 31.0}}, "ground_state": {"method": "r²SCAN+rVV10", "program": "our DFT code", "energy_above_hull_meV_per_atom": 203, "magnetic_order": "none"}, "notes_on_the_results": {"notes": ["The remaining notes are on the crystal's structure and ground state.", "Its volume ends 6% smaller than in the measured structure from which it began. The calculation leaves out thermal and zero-point expansion.", "In our tests on crystals of molecules, so narrow a gap in r²SCAN+rVV10 was typically 25 to 40% narrower than HSE06's, which may itself be too narrow."]}, "run_times": {"this_property": ["Our DFT code, r²SCAN+rVV10 single point with Bader charges (68 atoms, 60 k-points): 49 s on 16 vCPUs (AMD EPYC)."]}}